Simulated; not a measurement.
{"formula": "CaIn2", "space_group": "P6_3/mmc", "property": "surface energy and work function", "of": {"face": "(1 0 -1 0)", "termination": "half a plane of Ca, with In at 1.41 Å beneath it as cut"}, "method": {"name": "r²SCAN on a slab", "program": "dft", "known_error": "In our r²SCAN tests, work functions were 0.2 eV too low on average and up to 0.7 (37 faces of 16 crystals), and five elements' mean surface energies within 21% of measurement; compounds' are untested."}, "notes": ["The surface stress is rough: in our test on one face of a metal, it went from 0.8 to 1.9 N/m with the mesh and the thickness.", "The cut leaves half of one plane on each side, and a face that ends in a whole plane can have very different values.", "The cut breaks 31.4 Ca–In (3.23 to 3.67 Å), 5.2 Ca–Ca (3.90 Å) and 5.2 In–In (2.93 Å) bonds per nm², for the two new faces together.", "The slab is bare and stoichiometric. A learned potential (PET-OMat) chose its cut and starting positions, from which r²SCAN relaxed it. A reconstruction may have been missed, and no other thickness was tried."], "caution": "The crystal's structure or ground state is in some doubt; see the notes after the results.", "structure": {"cell": {"a": 4.899, "c": 7.804}, "sites": [["Ca", "2b", 0, 0, 0.25], ["In", "4f", "1/3", "2/3", 0.0498]], "relaxed_in": "r²SCAN", "starting_structure": "a calculated one from the Materials Project", "slab": {"atoms": 24, "thickness_A": 17.0, "surface_cell": {"a": 4.9, "b": 7.8, "gamma": 90.0}}}, "values": {"surface_energy_J_per_m2": 0.9, "work_function_eV": 3.26, "tensile_surface_stress_averaged_over_directions_N_per_m": 1.8, "outer_atoms_move_out_from_slab_middle_A": {"Ca": -0.42}}, "ground_state": {"method": "r²SCAN", "program": "dft", "energy_above_hull_meV_per_atom": 0, "magnetic_order": "none"}, "notes_on_the_results": {"notes": ["Relaxing forms new In–In bonds of 3.14 Å in place of severed ones.", "Another cut of this face gives 0.99 J/m², as the mean of its two sides.", "The remaining notes are on the crystal's structure and ground state.", "Learned potentials relaxed some other structures of this formula and put them higher, and DFT didn't calculate them, so one may still be lower."]}, "run_times": {"this_property": ["The learned potential PET-OMat, first guess at the structure, which DFT may not use (6 atoms): 8 s on 4 vCPUs (AMD EPYC).", "The learned potential PET-OMat, screening and relaxations of candidate slabs, 3 runs (at most 112 atoms): from 26 s (1 face) to 2.5 min (12 faces) on 16 vCPUs (AMD EPYC), summing to 3.8 min.", "r²SCAN relaxation in a fixed cell, 5 runs (cell with vacuum): from 14 s (12 atoms, 64 k-points, 5 steps) to 65 s (30 atoms, 32 k-points, 5 steps) on 16 vCPUs (AMD EPYC), summing to 3.5 min.", "r²SCAN single point, 5 runs: from 20 s (12 atoms, 756 k-points) to 61 s (24 atoms, 84 k-points, cell with vacuum) on 16 vCPUs (AMD EPYC), summing to 3.1 min.", "r²SCAN single point, 4 runs: from 15 s (6 atoms, 1,296 k-points) to 71 s (6 atoms, 1,380 k-points) on 4 vCPUs (AMD EPYC), summing to 3.0 min.", "Together these used 3.0 vCPU-hours.", "These runs were for 5 cuts of its faces together."]}}